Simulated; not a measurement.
{"formula": "Y3ZnAl", "space_group": "Cmcm", "property": "magnetic moments under pressure", "method": {"name": "r²SCAN, from cells of slightly less and more volume with the shape and atoms relaxed, at 0 K", "program": "dft", "known_error": "In our tests of r²SCAN on three strongly magnetic metals, the net moment's fall with pressure was within 12% of the measured one in two of them, but three times too small in YFe₂, and in 29 crystals whose d ln m/d ln V was 1 or more, another meta-GGA found no magnetic order in half, and typically differed by a factor of two in the rest."}, "caution": "The crystal's structure or ground state is in some doubt; see the notes after the results.", "structure": {"cell": {"a": 5.074, "b": 19.58, "c": 5.111}, "sites": [["Y", "4c", 0, 0.0661, 0.25], ["Y", "4c", 0, 0.2496, 0.25], ["Y", "4c", 0, 0.4328, 0.25], ["Zn", "4c", 0, 0.6582, 0.25], ["Al", "4c", 0, 0.8409, 0.25]], "relaxed_in": "r²SCAN", "starting_structure": "a calculated one from the Alexandria database"}, "values": {"log_moment_slope_with_log_volume": -0.33, "hydrostatic_bulk_modulus_GPa": 57.9}, "ground_state": {"method": "r²SCAN", "program": "dft", "energy_above_hull_meV_per_atom": 27, "magnetic_order": "antiferromagnetic"}, "notes_on_the_results": {"notes": ["With 2% less and more volume (steps of 0.02 in ln V), and the shape and atoms relaxed, in the same magnetic order, the pressure changes by +1.20 and −1.12 GPa, which is a bulk modulus of 57.9 GPa. Each 1% of volume changes a by 0.30%, b by 0.39% and c by 0.31%.", "The integral of the spin density's size, which is 0.26 μB per atom, changes by +0.63% when squeezed and by −0.69% when stretched, so d ln m/d ln V is −0.33.", "The remaining notes are on the crystal's structure and ground state.", "Only some starts reach its moments, and DFT often gives such a metal moments that the real one lacks, so this one's may not be real.", "Against the structure on which the magnetic orders were first compared, the lowest one's relaxation strains the crystal by up to 1.8% and shifts atoms by up to 0.07 Å."]}, "run_times": {"this_property": ["r²SCAN relaxation in a fixed cell, 7 runs (20 atoms, 168 k-points, spin-polarised): from 61 s (2 steps) to 92 s (3 steps) on 16 vCPUs (AMD EPYC), summing to 8.3 min."]}}